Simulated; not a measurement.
{"formula": "BN", "crystal": "cubic BN", "space_group": "F-43m", "property": "how much a point defect lowers the lattice thermal conductivity", "of": {"defect": "O between the atoms", "charge": 0, "unpaired_electrons": 0, "masses_amu": {"O": 16.0}, "1e20_per_cm3_as_percent_of_the_atoms": 0.059}, "series": ["Defects between the atoms in cubic BN, at a charge of 0, as scatterers of heat", "O between the atoms in cubic BN, at each charge, as a scatterer of heat", "O between the atoms in different crystals, at a charge of 0, as a scatterer of heat"], "method": {"programs": "VASP 6.6.1 for the forces, phono3py 4.13 for three-phonon scattering and the Boltzmann equation, FourPhonon 1.3 for four-phonon scattering, and our own scripts for the sum over the three lowest branches, isotope scattering (by Tamura's formula), relaxations, force constants and T-matrix", "steps": ["The defect's spin and starting structure were taken from a separate search of ours in VASP, among several structures.", "It was relaxed in r²SCAN in supercells of 64 and 216 sites, and from r²SCAN's structure in HSE06 and in PBEsol in 64, each at that method's own lattice constants. Since one k-point can distort a defect in the small supercell, r²SCAN relaxed it there with 4 symmetric ones, and the force that one alone then leaves was taken out of the other two methods' relaxations. Its distances and stretching constants are given for the large supercell in r²SCAN, and for the small one in the other two.", "In each of those, force constants were calculated for the guest and its first neighbours, and for any far-moved or spin-bearing atoms and their neighbours, by moves of ±0.02 Å, with symmetry used for equivalent atoms. In r²SCAN's small supercell that was done for the nearest 16 atoms, out to about the second neighbours, and every method takes the outer ones' part from there. HSE06 and PBEsol take the change from the small supercell to the large one from r²SCAN. Further out, to about 7 Å, the change in the force constants comes from the defect's strain and the pure crystal's third-order constants.", "Each phonon's rate of scattering is the T-matrix's, which holds to all orders for one defect in an endless crystal (after Mingo and others, 2010). It's averaged over the defect's orientations, multiplied by the concentration, and added to the phonon's other rates. A rate that is given for a frequency is a weighted mean over the phonons within about 12% of it, each scaled to it as the fourth power (or within about 20% and as the square, for the pure crystal's). So near a sharp resonance it can be far from the rate at that very frequency. Mass and bonds interfere, so their separate parts don't add up to the whole. A resonance here is a frequency at which one scattering channel's phase shift rises through an odd multiple of π/2, where that channel scatters as strongly as it can. It may be sharp or very broad, and is counted only if the shift goes on by at least 0.1π before it falls back. The shifts are found with the crystal's spectrum smoothed over about 0.2% of its highest frequency, so a resonance that needs a sharper feature of that spectrum, such as a flat band's edge, isn't counted. In 200 tests on coarser grids of frequencies and wavevectors, 96% gave the same result within 3%. In the others the lowest resonance moved by up to 60%, or was found on only one grid.", "The pure crystal was relaxed in each method, at 0 K and with no thermal expansion. HSE06's was relaxed in r²SCAN with the hybrid's change in the forces and stress added, as found in a supercell of 64 atoms.", "Its harmonic force constants come from moving each atom by ±0.02 Å, in r²SCAN in a supercell of 216 atoms. HSE06's and PBEsol's are those, plus the method's own difference from r²SCAN in 64 atoms. Each supercell has one k-point, away from Γ, and a cutoff of 420 eV. The dipoles' long-range part has VASP's Born charges in PBEsol, and the electronic permittivity in r²SCAN from our DFT code. It's multiplied by 0.97 in HSE06 and 0.83 in PBEsol, as fitted to their distant force constants.", "Its third- and fourth-order constants were fitted to the forces in small, randomly shaken supercells, in r²SCAN and in PBEsol. HSE06 has no fit of its own. It takes r²SCAN's, with the third order multiplied by 1.06, the ratio of the two methods' cubic forces in one shaken supercell.", "The conductivity is the lattice's alone, with three-phonon, four-phonon and natural isotope scattering, and is a mean over directions unless one is named. Relaxation times were summed over a mesh of 29,791 wavevectors, except in the three lowest branches, which our own script summed over 6,000 distinct ones that crowd towards Γ. There the three- and four-phonon rates are interpolated, with the three-phonon ones near Γ calculated on meshes two and four times as fine. For longer waves than were calculated, both are taken to fall as the square of the frequency. What the full solution of the Boltzmann equation adds to the relaxation times' result was taken from a mesh of 9,261 wavevectors, and the tunnelling between branches was added."], "known_error": "This method missed our pass mark against measurements at 300 K. For 11 impurities that give few free carriers, r²SCAN's added thermal resistivity is typically off by a factor of 1.6, either way, where the mark was 1.5. The worst three are off by 2.5 to 3, and the conductivity itself typically by 22%. Of 21 pairs of their samples that differ clearly, 15 are in the right order. A twelfth impurity gave no result. No interstitial is in that check. The change in the force constants is cut off beyond the nearest atoms, in every method alike. Against r²SCAN's own forces for a frozen sound wave, on ten dopants, that put the bonds' part of the scattering off by about 10% in the middle of the acoustic band, and by a typical factor of 1.5 (2.7 at worst) at the lowest frequencies tested, either way. Against published calculations of 12 defects, r²SCAN's added resistivity is within 40% for nine. For three shallow dopants it's about two to four times smaller than theirs, which we haven't explained."}, "results": {"r²SCAN": {"mean_conductivity_at_300_K_W_per_m_K": {"pure": 788, "1e17 per cm³": 787, "1e18 per cm³": 774, "1e19 per cm³": 677, "1e20 per cm³": 390, "1e21 per cm³": 148}, "defects_per_cm3_that_lower_it_by": {"a tenth": 6.4e+18, "half": 9.7e+19}, "with_1e20_defects_per_cm3": {"fall_at_300_K_percent": 51, "added_thermal_resistivity_at_300_K_m_K_per_kW": 1.3, "conductivity_at_300_K_with_part_of_the_scattering_W_per_m_K": {"the change of the bonds alone, as if the guest had no mass": 441}, "other_conductivities_W_per_m_K": {"at 200 K": {"pure": 1530, "with_defects": 658}, "at 400 K": {"pure": 588, "with_defects": 328}, "at 600 K": {"pure": 414, "with_defects": 269}, "with boundaries that limit free paths to 20 nm, at 300 K": {"pure": 67.5, "with_defects": 57.2}, "with boundaries that limit free paths to 100 nm, at 300 K": {"pure": 216, "with_defects": 141}, "with boundaries that limit free paths to 1000 nm, at 300 K": {"pure": 535, "with_defects": 256}}, "below_which_half_of_the_heat_is_carried_by_relaxation_times_at_300_K": {"frequency_THz": {"pure": 11}, "free_path_nm": {"pure": 270}}, "mean_scattering_rates_of_phonons_at_300_K_per_ns": {"3 THz": {"by_the_defects": 0.25, "by_their_bonds_alone": 0.2, "in_the_pure_crystal": 5.4}, "4 THz": {"by_the_defects": 0.96, "by_their_bonds_alone": 0.76, "in_the_pure_crystal": 9.0}, "6 THz": {"by_the_defects": 12, "by_their_bonds_alone": 8.3, "in_the_pure_crystal": 19}, "8 THz": {"by_the_defects": 180, "by_their_bonds_alone": 150, "in_the_pure_crystal": 27}, "12 THz": {"by_the_defects": 91, "by_their_bonds_alone": 41, "in_the_pure_crystal": 39}, "16 THz": {"by_the_defects": 100, "by_their_bonds_alone": 67, "in_the_pure_crystal": 69}}}, "lowest_resonance": {"frequency_THz": 7.8}, "the_guest's_neighbours": [{"to": "1 N", "distance_Å": 1.32, "stretching_constant_eV_per_Å2": 51.2}, {"to": "2 B", "distance_Å": 1.44, "stretching_constant_eV_per_Å2": 17.5}], "principal_stiffnesses_against_moving_that_atom_alone_eV_per_Å2": {"O": [13.8, 43.2, 76.0]}}, "HSE06": {"mean_conductivity_at_300_K_W_per_m_K": {"pure": 879, "1e17 per cm³": 877, "1e18 per cm³": 862, "1e19 per cm³": 749, "1e20 per cm³": 432, "1e21 per cm³": 169}, "defects_per_cm3_that_lower_it_by": {"a tenth": 6.1e+18, "half": 9.5e+19}, "with_1e20_defects_per_cm3": {"fall_at_300_K_percent": 51, "added_thermal_resistivity_at_300_K_m_K_per_kW": 1.2, "conductivity_at_300_K_with_part_of_the_scattering_W_per_m_K": {"the change of the bonds alone, as if the guest had no mass": 491}, "other_conductivities_W_per_m_K": {"at 200 K": {"pure": 1720, "with_defects": 752}, "at 400 K": {"pure": 651, "with_defects": 360}, "at 600 K": {"pure": 460, "with_defects": 296}, "with boundaries that limit free paths to 20 nm, at 300 K": {"pure": 69.4, "with_defects": 59.0}, "with boundaries that limit free paths to 100 nm, at 300 K": {"pure": 226, "with_defects": 148}, "with boundaries that limit free paths to 1000 nm, at 300 K": {"pure": 579, "with_defects": 274}}, "below_which_half_of_the_heat_is_carried_by_relaxation_times_at_300_K": {"frequency_THz": {"pure": 11}, "free_path_nm": {"pure": 310}}, "mean_scattering_rates_of_phonons_at_300_K_per_ns": {"3 THz": {"by_the_defects": 0.2, "by_their_bonds_alone": 0.15, "in_the_pure_crystal": 4.7}, "4 THz": {"by_the_defects": 0.75, "by_their_bonds_alone": 0.58, "in_the_pure_crystal": 8.4}, "6 THz": {"by_the_defects": 8.3, "by_their_bonds_alone": 5.7, "in_the_pure_crystal": 16}, "8 THz": {"by_the_defects": 170, "by_their_bonds_alone": 110, "in_the_pure_crystal": 23}, "12 THz": {"by_the_defects": 95, "by_their_bonds_alone": 39, "in_the_pure_crystal": 35}, "16 THz": {"by_the_defects": 100, "by_their_bonds_alone": 66, "in_the_pure_crystal": 65}}}, "lowest_resonance": {"frequency_THz": 8.1}, "the_guest's_neighbours": [{"to": "1 N", "distance_Å": 1.3, "stretching_constant_eV_per_Å2": 57.3}, {"to": "2 B", "distance_Å": 1.43, "stretching_constant_eV_per_Å2": 19.5}], "principal_stiffnesses_against_moving_that_atom_alone_eV_per_Å2": {"O": [14.1, 45.6, 81.2]}}, "PBEsol": {"mean_conductivity_at_300_K_W_per_m_K": {"pure": 844, "1e17 per cm³": 842, "1e18 per cm³": 826, "1e19 per cm³": 715, "1e20 per cm³": 398, "1e21 per cm³": 141}, "defects_per_cm3_that_lower_it_by": {"a tenth": 5.8e+18, "half": 8.5e+19}, "with_1e20_defects_per_cm3": {"fall_at_300_K_percent": 53, "added_thermal_resistivity_at_300_K_m_K_per_kW": 1.3, "conductivity_at_300_K_with_part_of_the_scattering_W_per_m_K": {"the change of the bonds alone, as if the guest had no mass": 457}, "other_conductivities_W_per_m_K": {"at 200 K": {"pure": 1640, "with_defects": 629}, "at 400 K": {"pure": 626, "with_defects": 342}, "at 600 K": {"pure": 436, "with_defects": 282}, "with boundaries that limit free paths to 20 nm, at 300 K": {"pure": 69.5, "with_defects": 59.1}, "with boundaries that limit free paths to 100 nm, at 300 K": {"pure": 225, "with_defects": 148}, "with boundaries that limit free paths to 1000 nm, at 300 K": {"pure": 566, "with_defects": 264}}, "below_which_half_of_the_heat_is_carried_by_relaxation_times_at_300_K": {"frequency_THz": {"pure": 11}, "free_path_nm": {"pure": 290}}, "mean_scattering_rates_of_phonons_at_300_K_per_ns": {"3 THz": {"by_the_defects": 0.42, "by_their_bonds_alone": 0.35, "in_the_pure_crystal": 5.2}, "4 THz": {"by_the_defects": 1.9, "by_their_bonds_alone": 1.5, "in_the_pure_crystal": 9.2}, "6 THz": {"by_the_defects": 86, "by_their_bonds_alone": 38, "in_the_pure_crystal": 17}, "8 THz": {"by_the_defects": 53, "by_their_bonds_alone": 96, "in_the_pure_crystal": 23}, "12 THz": {"by_the_defects": 86, "by_their_bonds_alone": 42, "in_the_pure_crystal": 37}, "16 THz": {"by_the_defects": 95, "by_their_bonds_alone": 64, "in_the_pure_crystal": 69}}}, "lowest_resonance": {"frequency_THz": 6.7}, "the_guest's_neighbours": [{"to": "1 N", "distance_Å": 1.31, "stretching_constant_eV_per_Å2": 51.8}, {"to": "2 B", "distance_Å": 1.43, "stretching_constant_eV_per_Å2": 19.0}], "principal_stiffnesses_against_moving_that_atom_alone_eV_per_Å2": {"O": [12.6, 43.2, 73.9]}}}, "agreement": "At 300 K, 1e20 of these defects per cm³ lower the mean conductivity by 51% in r²SCAN, 51% in HSE06 and 53% in PBEsol. So the methods agree closely on the added resistivity, whose largest value is 1.13 times the smallest. The lowest resonance is at 7.8 THz in r²SCAN, 8.1 THz in HSE06 and 6.7 THz in PBEsol.", "structure": {"host": {"cell_in_Å": {"r²SCAN": {"a": 3.613}, "HSE06": {"a": 3.597}, "PBEsol": {"a": 3.607}}, "sites_in_r²SCAN": [["B", "4a", 0.0, 0.0, 0.0], ["N", "4c", 0.25, 0.25, 0.25]], "starting_structure": "a measured one from the Crystallography Open Database"}, "the_guest's_place_in_r²SCAN_as_fractions_of_the_cell": [0.054, 0.75, 0.75], "nearby_atoms_in_r²SCAN_in_Å_from_the_guest_with_x_along_a_and_y_in_the_plane_of_a_and_b": [["O", 0.0, 0.0, 0.0], ["N", 1.32, 0.0, 0.0], ["B", -0.43, 0.97, 0.97], ["B", -0.43, -0.97, -0.97], ["N", -1.2, 0.01, 1.87], ["N", -1.2, 1.87, 0.01], ["N", -1.2, -1.87, -0.01], ["N", -1.2, -0.01, -1.87], ["B", 1.81, -0.94, 0.94], ["B", 1.81, 0.94, -0.94], ["B", -2.06, -0.92, 0.92], ["B", -2.06, 0.92, -0.92], ["N", 0.68, 1.77, 1.77], ["N", 0.68, -1.77, -1.77], ["N", 0.72, -1.77, 1.77], ["N", 0.72, 1.77, -1.77]]}, "notes": {"on all the methods": ["These values are for this defect alone, spread at random, with no clusters or precipitates. The higher concentrations may be far more than the crystal can dissolve.", "Spin–orbit coupling is left out.", "In r²SCAN, the added resistivity at 1e20 per cm³ changes by 1.5% without the finest mesh of wavevectors, by relaxation times, and by 0.47% if the second neighbours' own force constants come from the strain alone.", "In the small supercell, one k-point leaves a force of up to 0.11 eV/Å in r²SCAN on the structure that was relaxed with several. So the defect feels its periodic images strongly there, and the other methods' differences from r²SCAN are less sure.", "The pure crystal's own force constants and scattering rates were calculated once beforehand, in 86 core-hours, which the runs below leave out."]}, "run_times": ["r²SCAN relaxation in VASP (65 atoms): 227 s on 32 vCPUs (AMD EPYC).", "r²SCAN relaxation in VASP, 3 runs (65 to 217 atoms): 28 to 1,671 s each on 16 vCPUs (AMD EPYC).", "r²SCAN force constants in VASP, 3 runs (65 to 217 atoms): 908 to 2,395 s each on 16 vCPUs (AMD EPYC).", "the change in the force constants, and the supercell's stability, 8 runs: 2 to 3 s each on 4 vCPUs (AMD EPYC, Intel Xeon).", "the T-matrix, and the Boltzmann equation in phono3py, 3 runs: 255 to 374 s each on 16 vCPUs (AMD EPYC, Intel Xeon).", "the scattering's phase shifts, for any resonances, 3 runs: 69 to 115 s each on 16 vCPUs (AMD EPYC, Intel Xeon).", "HSE06 relaxation in VASP (65 atoms): 128 s on 16 vCPUs (AMD EPYC).", "HSE06 force constants in VASP (65 atoms): 751 s on 16 vCPUs (AMD EPYC).", "PBEsol relaxation in VASP (65 atoms): 148 s on 16 vCPUs (AMD EPYC).", "PBEsol force constants in VASP (65 atoms): 133 s on 16 vCPUs (AMD EPYC)."]}